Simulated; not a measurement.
{"formula": "ZnAsF5", "space_group": "C2/c", "property": "point defect", "of": {"defect": "interstitial Zn"}, "method": {"name": "r²SCAN supercell at one k-point, searched from several starting structures in PBEsol, relaxed in VASP, given its energies by single points in our DFT code, corrected for its size, and set against HSE06's band edges", "program": "VASP 6.6.1 for the supercells' structures, with our DFT code for their energies, our DFT code for the band edges and the permittivity, and pydefect 0.10.1 for the correction", "known_error": "This sort of defect wasn't checked systematically, but donors' levels deeper than 0.1 eV were 0.4 eV from measured ones on average, and anion vacancies' 0.6 eV; formation energies were 0.5 eV off for Schottky and Frenkel pairs, nearly all in halides, and a like calculation of neutral oxygen vacancies was 0.8 eV off. All those tests but the oxygen vacancies' had VASP's energies for the supercells, and not our DFT code's. The cells weren't relaxed again in our DFT code, which would usually change the energies only slightly. A capture's relaxation and emission peak are more sensitive to that."}, "notes": ["Charges from +2 to 0 were calculated, in a supercell of 70 atoms whose images lie 9.5 Å apart. There, at one mean-value k-point, away from Γ, VASP relaxed eight defect structures with PBEsol, and then, with r²SCAN, the best at each charge that the defect held. A relaxation stops, often at its first step in the second functional, once it is predicted to gain under 4 meV more in the first or 8 meV in the second, and that gain is counted. One that runs out of steps may have up to 50 meV left. The size correction (after Kumagai and Oba) uses a static permittivity of 8 to 22 by axis.", "The remaining notes are on the crystal's structure and ground state.", "The gap of a halide in r²SCAN is typically 25 to 35% too narrow, by our tests."], "caution": "Some of these results are doubtful; see the notes after them.", "values": {"host_band_gap_eV": 6.53, "stable_charges": [2, 0], "further_charges_may_be_stable": true, "transition_levels": [{"charges": "+2/0", "above_valence_band_eV": 3.65, "below_conduction_band_eV": 2.88}], "formation_energy_with_fermi_level_at_valence_band_top_eV": {"+2": -4.73, "+1": -0.93, "0": 2.57}, "formation_energy_with_fermi_level_in_mid_gap_eV": 1.81, "growth_for_these_energies": {"favours_the_defect": "most", "chemical_potentials_from_elements_at_0_K_eV": {"Zn": -1.72}, "in_equilibrium_with": ["the phases into which the crystal would decompose, in its place", "elemental As", "solid AsF₃ from the Materials Project", "solid ZnF₂ from the Materials Project"]}, "opposite_growth": {"chemical_potentials_from_elements_at_0_K_eV": {"Zn": -3.24}, "in_equilibrium_with": ["the phases into which the crystal would decompose, in its place", "solid AsF₃ from the Materials Project", "solid ZnF₂ from the Materials Project", "solid Zn(AsF₆)₂ (structure by analogy)"], "adds_to_formation_energy_eV": 1.52}, "capture_of_a_carrier": {"charge_before": 0, "captures": "hole", "zero_phonon_line_eV": 3.5, "relaxation_energy_eV": 2.12, "mean_phonon_energy_meV": 35, "huang_rhys_factor": null, "classical_barrier_to_nonradiative_capture_eV": 0.23, "emission_peak_if_radiative_eV": 1.38, "emission_width_at_300_K_eV": 0.84}}, "structure": {"cell": {"a": 7.144, "b": 7.391, "c": 7.218, "beta": 102.6}, "sites": [["Zn", "4a", 0, 0, 0], ["As", "4e", 0, 0.441, 0.25], ["F", "4e", 0, 0.9152, 0.25], ["F", "8f", 0.1027, 0.2704, 0.1307], ["F", "8f", 0.2216, 0.4242, 0.4632]], "relaxed_in": "r²SCAN", "starting_structure": "a calculated one from the Alexandria database"}, "ground_state": {"method": "r²SCAN", "program": "our DFT code", "energy_above_hull_meV_per_atom": 96, "magnetic_order": "none"}, "notes_on_the_results": {"notes": ["From another starting structure this defect rearranged the whole cell, so a lower form exists, its energies are upper limits, and its levels may be wrong.", "Aligned by the mean electrostatic potential, HSE06's valence-band top lies 0.81 eV below r²SCAN's, and its conduction-band bottom 0.47 eV above r²SCAN's, whose gap is 5.25 eV with the supercell's settings. Unless it is said below, a deep level stays put while those edges move, so its depth changes by that edge's shift.", "The formation energies and levels are from single points in our DFT code with r²SCAN, at the same k-point, on the structures that VASP relaxed: the perfect cell's and the defect's at charges of +2, +1 and 0. The elements' energies are our DFT code's too, as the chemical potentials are. The structures, the spins, the orbitals that decide which states count and the relaxation that follows a capture are VASP's. So are r²SCAN's own gap and band edges above, and the energy by which the perfect crystal traps a carrier, which therefore compares only roughly with the energies here.", "The level (+2/0) takes more than one electron at once (negative U), and there the charge +1 lies 0.15 eV higher.", "At a charge of +2, it has 5 F at 1.88 to 2.02 Å, and one Zn atom has moved 0.9 Å away from it. At a charge of 0, it has 3 F at 1.91 to 2.01 Å and 1 As at 2.32 Å, and one F atom has moved 1.4 Å away from it.", "These energies put the crystal 96 meV per atom above its competing phases of other formulas, so it is taken as level with them, which narrows the chemical potentials' range or fixes them. From its element at 0 K, whatever else that would form, it costs 1.72 eV less.", "At a charge of 0 the defect can capture a hole from the valence-band top, which frees 3.50 eV. The atoms then move, by 12.4 amu^½ Å in mass-weighted distance, and give 2.12 eV to phonons, so the emission peaks at 1.38 eV. Of that relaxation, 0.69 eV is the correction for the cell's size, mostly for the ions' polarisation beyond it. The motion and its forces are only those within the cell. By the forces that set off that motion, the phonons' mean energy is 35 meV, and so the Huang–Rhys factor is 60. That makes the band 0.64 eV wide at half its height in the cold, and 0.84 eV at 300 K. The two states' parabolas cross 0.23 eV up, which is the classical barrier to capture without light. Any error in HSE06's gap passes into these energies. This capture is at the level (+1/0), 3.50 eV above the valence-band top and 3.04 eV below the conduction-band bottom. That isn't among the levels above, since the state at a charge of +1 misses being stable by 0.15 eV where it comes nearest. In that state, with one unpaired electron and 52% of the atoms' spin on one As, it has 4 F at 1.87 to 2.03 Å, and one As atom has moved 1.1 Å away from it. Stiff modes rule the phonons' mean energy, and far softer ones the atoms' motion, so that Huang–Rhys factor can't be trusted. The hole is taken from its band's edge, though by this method it first traps itself in this crystal, by 1.50 eV, which would lower the zero-phonon line by as much. In our tests in GaN, this method's emission peaks were 0.15 to 0.9 eV too low.", "At a charge of +2 and 0 at least one starting structure didn't settle, or rearranged the whole cell, and is left out. No run was made at a negative charge, since the search stops where PBEsol shows no level of the defect's own for more electrons, so such a state isn't ruled out.", "F₂ is taken as no richer than at 1000 K and 1 bar, and all else is at 0 K. With the Fermi level less than 2.36 eV above the valence-band top its energy is below zero, so it would form until it had pushed the Fermi level back. No growth is in equilibrium with so unstable a crystal. Its own atoms' chemical potentials are on average 0.10 eV higher than those that are used, and one element's may be many times that, which would shift the formation energies, but not the levels.", "Each charge's spin was chosen at a k-point that splits degenerate levels, and in PBEsol unless another came close there, so a higher one may be the true one. Only its likeliest places were calculated, so a lower one may have been missed. Only the nearest neighbours are listed, so longer bonds may be left out. HSE06 often makes so wide a gap too narrow, by a few tenths of an eV or, in the widest, by over 2 eV, so levels may lie further from one edge or both than is given, and one just inside the true gap may be missed. The edges' error also passes into the formation energies of charged states, and of those with a shallow or localised carrier.", "The remaining notes are on the crystal's structure and ground state.", "The crystal's relaxation moved far from the starting structure."]}, "run_times": {"this_property": ["Our DFT code, r²SCAN single point (14 atoms, 50 k-points): 13 s on 4 vCPUs (Intel Xeon).", "Our DFT code, r²SCAN single point (14 atoms, 240 k-points): 5 s on 16 vCPUs (AMD EPYC).", "Our DFT code, HSE06 single point with band energies (14 atoms, 45 k-points, bands at 6 k-points): 44 s on 16 vCPUs (AMD EPYC).", "Our DFT code, r²SCAN single point with band energies (14 atoms, 96 k-points, bands at 4 k-points): 29 s on 4 vCPUs (Intel Xeon).", "Our DFT code, r²SCAN DFPT Γ-point phonons, permittivity and Born charges with their ground state (14 atoms, 50 k-points, further k-points of its own for the field's response): 20 s on 16 vCPUs (AMD EPYC).", "pydefect, finite-size charge corrections, 10 runs: 2 s each on 4 vCPUs (AMD EPYC), summing to 20 s.", "Our DFT code, r²SCAN single point, 4 runs (1 k-point): from 30 s (71 atoms, charged cell) to 48 s (71 atoms, spin-polarised, charged cell) on 4 vCPUs (Intel Xeon), summing to 2.6 min.", "Its runs, timed or not, include those on the perfect crystal, and any on an element, but not those behind its hull of competing phases."]}}